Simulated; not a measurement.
{"formula": "C6H11NO4", "space_group": "C2", "property": "electric field gradients and quadrupole couplings", "method": {"name": "r²SCAN+rVV10", "program": "dft", "known_error": "In our tests on 74 crystals, 83 quadrupole couplings of various elements lay typically 10% from the measured ones, and within 25% four times in five, though small ones can be far off."}, "notes": ["The gradients are for atoms at rest. Vzz is the tensor's principal value of largest size. A coupling is the size of eQVzz/h, for the isotope's tabulated quadrupole moment Q (Stone, IAEA, INDC(NDS)-0833, 2021). A site's number counts its element's sites in the structure's order.", "Our tests had no ²H, and no ¹⁴N in a molecule. Where water or a CH₃, NH₃ or NH₄ group turns, a measured coupling is an average, and can be far smaller.", "The remaining notes are on the crystal's structure and ground state.", "In a crystal of molecules, the gap in r²SCAN+rVV10 was typically 35 to 45% narrower than by G₀W₀ in our tests."], "caution": "Some of these results are doubtful; see the notes after them.", "structure": {"cell": {"a": 10.206, "b": 4.518, "c": 15.824, "beta": 102.1}, "sites": [["C", "4c", 0.051, 0, 0.2739], ["C", "4c", 0.0849, 0.1328, 0.7665], ["C", "4c", 0.1264, 0.1833, 0.3475], ["C", "4c", 0.1524, 0.9762, 0.8496], ["C", "4c", 0.1596, 0.7978, 0.5697], ["C", "4c", 0.2162, 0.6299, 0.1101], ["H", "4c", -0.0049, 0.806, 0.9011], ["H", "4c", 0.0099, 0.1787, 0.9087], ["H", "4c", 0.04, 0.7776, 0.2993], ["H", "4c", 0.0715, 0.3656, 0.7814], ["H", "4c", 0.0581, 0.727, 0.5696], ["H", "4c", 0.1148, -0.0226, 0.2269], ["H", "4c", 0.1205, -0.0432, 0.9757], ["H", "4c", 0.1715, 1.0352, 0.5815], ["H", "4c", 0.1517, 0.1268, 0.721], ["H", "4c", 0.1731, 0.7445, 0.8387], ["H", "4c", 0.1866, 0.7402, 0.5087], ["O", "4c", 0.0764, 0.3548, 0.3906], ["O", "4c", 0.1088, 0.5195, 0.1236], ["O", "4c", 0.2263, 0.863, 0.0689], ["O", "4c", 0.2416, 0.6338, 0.6397], ["N", "4c", 0.0632, -0.0161, 0.9131]], "relaxed_in": "r²SCAN+rVV10", "starting_structure": "a measured one from the Crystallography Open Database"}, "values": {"sites": {"C1": {"Vzz_1e21_V_per_m2": 0.9, "asymmetry": 0.66}, "C2": {"Vzz_1e21_V_per_m2": -1.02, "asymmetry": 1.0}, "C3": {"Vzz_1e21_V_per_m2": -3.64, "asymmetry": 1.0}, "C4": {"Vzz_1e21_V_per_m2": 3.5, "asymmetry": 0.21}, "C5": {"Vzz_1e21_V_per_m2": 5.11, "asymmetry": 0.09}, "C6": {"Vzz_1e21_V_per_m2": 3.82, "asymmetry": 0.25}, "H1": {"Vzz_1e21_V_per_m2": 2.02, "asymmetry": 0.04, "isotope": "2H", "quadrupole_coupling_size_MHz": 0.14, "highest_NQR_line_MHz": 0.106}, "H2": {"Vzz_1e21_V_per_m2": 2.88, "asymmetry": 0.07, "isotope": "2H", "quadrupole_coupling_size_MHz": 0.199, "highest_NQR_line_MHz": 0.153}, "H3": {"Vzz_1e21_V_per_m2": 2.64, "asymmetry": 0.03, "isotope": "2H", "quadrupole_coupling_size_MHz": 0.182, "highest_NQR_line_MHz": 0.138}, "H4": {"Vzz_1e21_V_per_m2": 2.74, "asymmetry": 0.04, "isotope": "2H", "quadrupole_coupling_size_MHz": 0.189, "highest_NQR_line_MHz": 0.144}, "H5": {"Vzz_1e21_V_per_m2": 2.78, "asymmetry": 0.09, "isotope": "2H", "quadrupole_coupling_size_MHz": 0.192, "highest_NQR_line_MHz": 0.148}, "H6": {"Vzz_1e21_V_per_m2": 2.75, "asymmetry": 0.07, "isotope": "2H", "quadrupole_coupling_size_MHz": 0.19, "highest_NQR_line_MHz": 0.146}, "H7": {"Vzz_1e21_V_per_m2": 2.22, "asymmetry": 0.08, "isotope": "2H", "quadrupole_coupling_size_MHz": 0.153, "highest_NQR_line_MHz": 0.118}, "H8": {"Vzz_1e21_V_per_m2": 2.72, "asymmetry": 0.09, "isotope": "2H", "quadrupole_coupling_size_MHz": 0.188, "highest_NQR_line_MHz": 0.145}, "H9": {"Vzz_1e21_V_per_m2": 2.77, "asymmetry": 0.04, "isotope": "2H", "quadrupole_coupling_size_MHz": 0.192, "highest_NQR_line_MHz": 0.145}, "H10": {"Vzz_1e21_V_per_m2": 2.68, "asymmetry": 0.07, "isotope": "2H", "quadrupole_coupling_size_MHz": 0.185, "highest_NQR_line_MHz": 0.142}, "H11": {"Vzz_1e21_V_per_m2": 2.74, "asymmetry": 0.11, "isotope": "2H", "quadrupole_coupling_size_MHz": 0.189, "highest_NQR_line_MHz": 0.147}, "O1": {"Vzz_1e21_V_per_m2": -15.0, "asymmetry": 0.04, "isotope": "17O", "quadrupole_coupling_size_MHz": 9.3, "highest_NQR_line_MHz": 2.79}, "O2": {"Vzz_1e21_V_per_m2": -12.4, "asymmetry": 0.58, "isotope": "17O", "quadrupole_coupling_size_MHz": 7.65, "highest_NQR_line_MHz": 2.17}, "O3": {"Vzz_1e21_V_per_m2": -12.8, "asymmetry": 0.47, "isotope": "17O", "quadrupole_coupling_size_MHz": 7.92, "highest_NQR_line_MHz": 2.29}, "O4": {"Vzz_1e21_V_per_m2": 15.3, "asymmetry": 0.35, "isotope": "17O", "quadrupole_coupling_size_MHz": 9.47, "highest_NQR_line_MHz": 2.78}, "N": {"Vzz_1e21_V_per_m2": 2.88, "asymmetry": 0.63, "Vzz_axis": "towards a neighbouring C", "isotope": "14N", "quadrupole_coupling_size_MHz": 1.42, "highest_NQR_line_MHz": 1.29}}}, "ground_state": {"method": "r²SCAN+rVV10", "program": "dft", "energy_above_hull_meV_per_atom": 137, "magnetic_order": "none"}, "notes_on_the_results": {"notes": ["By Löwdin's projections, N's p orbital along the axis of Vzz holds 1.27 electrons, and the two across it 1.42 each on average. These counts move charge from anions to cations, so they compare only between sites with like neighbours, and to about 0.03 electron. In our tests an imbalance of under 0.2 electron followed the gradient poorly.", "Where the asymmetry is near 1, Vzz's sign and axis say little.", "The remaining notes are on the crystal's structure and ground state.", "Its volume ends 9% smaller and its cell's c ends 8% shorter than in the measured structure from which it began. The calculation leaves out thermal and zero-point expansion."]}, "run_times": {"this_property": ["r²SCAN+rVV10 single point with electric field gradients (44 atoms, 120 k-points): 35 s on 16 vCPUs (Intel Xeon).", "r²SCAN+rVV10 single point (44 atoms, 120 k-points): 54 s on 16 vCPUs (Intel Xeon).", "Together these used 24 vCPU-minutes."]}}